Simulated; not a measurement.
{"formula": "K2Ti2O5", "space_group": "C2/m", "property": "dielectric response", "method": {"name": "r²SCAN perturbation theory, at 0 K", "program": "dft"}, "notes": ["The indices and the reflectance, at normal incidence, hold well below the gap and above the vibrations, and the polarisability is by Clausius and Mossotti's relation. A single permittivity is a mean over directions, and the single index and the reflectance follow from the mean electronic permittivity. The principal indices are listed lowest first, and the birefringence is their spread.", "Tensors have x along a and y in the plane of a and b, and a Born tensor is that of the atom at its site's listed position, with a row for each direction of the field. An element's sites are numbered in the structure's order.", "The listed frequencies are harmonic, at Γ and transverse, with each degenerate set given once, and a negative one is imaginary. Stability away from Γ wasn't calculated.", "The remaining notes are on the crystal's structure and ground state.", "In a wide-gap oxide of Ti, V, Nb, Ta, Mo or W, the gap in r²SCAN is typically 0 to 15% below the measured edge of absorption, by our tests."], "caution": "Some of these results are doubtful; see the notes after them.", "values": {"static_permittivity": null, "electronic_permittivity": 3.35, "ionic_permittivity": null, "refractive_index": 1.83, "principal_refractive_indices": [1.768, 1.835, 1.882], "birefringence": 0.115, "reflectance_below_the_gap": 0.086, "electronic_polarisability_Å3_per_formula_unit": 14.7, "static_permittivity_tensor": null, "electronic_permittivity_tensor": [[3.53, 0, -0.06], [0, 3.37, 0], [-0.06, 0, 3.13]], "born_charges_e": [{"site": "K", "mean": 1.22, "tensor": [[1.11, 0, -0.03], [0, 1.1, 0], [0.01, 0, 1.46]]}, {"site": "Ti", "mean": 4.14, "tensor": [[4.7, 0, -0.18], [0, 4.61, 0], [-0.18, 0, 3.11]]}, {"site": "O1", "mean": -2.51, "tensor": [[-4.91, 0, 1.51], [0, -1.35, 0], [1.18, 0, -1.28]]}, {"site": "O2", "mean": -1.71, "tensor": [[-1.01, 0, 0.1], [0, -1.13, 0], [0, 0, -3.0]]}, {"site": "O3", "mean": -2.4, "tensor": [[-2.35, 0, -0.64], [0, -3.91, 0], [-0.42, 0, -0.93]]}], "infrared_active_frequencies_cm-1": [-6, 103, 118, 180, 248, 294, 294, 407, 468, 481, 735, 844], "permittivity_that_each_adds": null, "other_optical_frequencies_cm-1": [84, 94, 150, 188, 215, 226, 284, 322, 458, 534, 642, 907], "highest_polar_longitudinal_frequency_cm-1": 937}, "structure": {"cell": {"a": 11.369, "b": 3.782, "c": 6.619, "beta": 99.8}, "sites": [["K", "4i", 0.4042, 0, 0.6511], ["Ti", "4i", 0.1476, 0, 0.9066], ["O", "2a", 0, 0, 0], ["O", "4i", 0.1255, 0, 0.6443], ["O", "4i", 0.3226, 0, 0.014]], "relaxed_in": "r²SCAN", "starting_structure": "a calculated one from the Materials Project"}, "ground_state": {"method": "r²SCAN", "program": "dft", "energy_above_hull_meV_per_atom": 0, "magnetic_order": "none"}, "notes_on_the_results": {"notes": ["The static permittivity is too unsure to count as a result. A polar vibration, at 6i cm⁻¹, is too near zero to tell whether the crystal would distort, since for such a vibration a real frequency under 30 cm⁻¹ can't be told from an imaginary one. From the electrons and the real vibrations alone, the static permittivity would be 12.0 along b, and from 7.05 to 9.91 in the plane of a and c, with a mean of 9.65. That leaves out a polar vibration that came out imaginary or at zero, so a real crystal's value may be far higher for a field along that vibration's dipole.", "The lowest optical vibration's kinetic energy is 73% O and 26% K, and the highest one's 73% O and 27% Ti.", "By site, the lowest vibration's kinetic energy is 47% O2, 26% K and 21% O1.", "The structure's symmetry forbids piezoelectricity."], "on_the_method": {"known_error": "In our tests against measurements, in r²SCAN, electronic permittivities under 5, in transition metals' compounds, were typically 10% off (4 crystals)."}}, "run_times": {"this_property": ["r²SCAN DFPT Γ-point phonons, permittivity and Born charges with their ground state (9 atoms, 72 k-points, further k-points of its own for the field's response): 15 s on 16 vCPUs (AMD EPYC)."]}}